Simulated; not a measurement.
{"formula": "Gd3InS6", "space_group": "Pnnm", "property": "Bader charges", "method": {"name": "r²SCAN, with Bader's analysis of the density", "program": "our DFT code", "known_error": "In our tests on over 100 crystals, our DFT code's and VASP's mean charges of an element differed by 0.01 e in the median, and by about 0.3 e at most, in perchlorates, where our DFT code's match a calculation with all the electrons."}, "notes": ["Sites are numbered by element in the order of the structure's list, and are given only where an element's atoms differ by 0.05 e or more.", "A Bader charge is not an oxidation state: in a salt it's usually smaller, and in an alloy it also counts how the atoms share the space.", "Our own script averages the atoms' charges, and gives any maximum of the density on a bond between two like atoms of a non-metal or metalloid to those atoms.", "The remaining notes are on the crystal's structure and ground state.", "The gap in r²SCAN is typically 20 to 30% too narrow, by our tests.", "r²SCAN can choose the wrong magnetic order, or give one to a crystal that really has none."], "values": {"mean_charges_e": {"Gd": 1.94, "In": 1.44, "S": -1.21}, "charges_of_unlike_sites_e": {"S1": -1.28, "S2": -1.13, "S3": -1.26, "S4": -1.25, "S5": -1.19, "S6": -1.15}, "mean_basin_volumes_Å3": {"Gd": 16.5, "In": 14.8, "S": 25.7}}, "structure": {"cell": {"a": 13.612, "b": 16.549, "c": 3.884}, "sites": [["Gd", "4g", 0.2481, 0.1067, 0], ["Gd", "4g", 0.311, 0.8541, 0], ["Gd", "4g", 0.4602, 0.2763, 0], ["In", "2a", 0, 0, 0], ["In", "2c", 0, 0.5, 0], ["S", "4g", 0.1114, 0.2536, 0], ["S", "4g", 0.1122, 0.8837, 0], ["S", "4g", 0.1822, 0.7129, 0], ["S", "4g", 0.1909, 0.4797, 0], ["S", "4g", 0.4048, 0.585, 0], ["S", "4g", 0.4799, 0.1041, 0]], "relaxed_in": "r²SCAN", "starting_structure": "a calculated one from the Materials Project"}, "ground_state": {"method": "r²SCAN", "program": "our DFT code", "energy_above_hull_meV_per_atom": 0, "magnetic_order": "antiferromagnetic"}, "notes_on_the_results": {"notes": ["The remaining notes are on the crystal's structure and ground state.", "The crystal's relaxation began in space group P2_12_12 with 40 atoms in the primitive cell, and ended within 0.03 Å of the higher symmetry of space group Pnnm."]}, "run_times": {"this_property": ["Our DFT code, r²SCAN single point with Bader charges (40 atoms, 60 k-points, spin-polarised): 13 min on 16 vCPUs (Intel Xeon)."]}}